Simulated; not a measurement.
{"formula": "Ba2Zr6BCl17", "space_group": "I4/m", "property": "refractive index and optical absorption", "method": {"name": "r²SCAN+rVV10 by independent particles, moved to HSE06's gap, without excitons, local fields, phonons or spin–orbit coupling", "program": "dft", "known_error": "In our tests on 54 crystals with direct gaps over 1.2 eV, it missed the refractive index measured below the gap by 3% on average, while Abbe numbers were about a quarter too high, and absorption near the edge was often only half the measured."}, "notes": ["The onsets share the error of HSE06's gap. In our tests on 150 semiconductors to which it gave 1 to 4 eV, HSE06 missed the measured gap by 0.3 eV on average, and was up to about 1 eV too narrow in ionic ones.", "Coordinates of k are in the reciprocal axes of the conventional cell.", "The remaining notes are on the crystal's structure and ground state.", "The gap of a halide in r²SCAN+rVV10 is typically 25 to 35% too narrow, by our tests."], "caution": "Some of these results are doubtful; see the notes after them.", "structure": {"cell": {"a": 11.404, "c": 9.893}, "sites": [["Ba", "4d", 0, 0.5, 0.25], ["Zr", "4e", 0, 0, 0.2342], ["Zr", "8h", 0.0741, 0.187, 0], ["B", "2a", 0, 0, 0], ["Cl", "2b", 0, 0, 0.5], ["Cl", "8h", 0.1249, 0.7106, 0], ["Cl", "8h", 0.1444, 0.4093, 0], ["Cl", "16i", 0.0827, 0.2088, 0.2557]], "relaxed_in": "r²SCAN+rVV10", "starting_structure": "a measured one from the Crystallography Open Database"}, "values": {"refractive_index_at_long_wavelengths": 2.33, "electronic_permittivity": 5.45, "refractive_index_at_589_nm": 2.29, "refractive_index_at_589_nm_by_polarisation": {"across c": 2.26, "along c": 2.35}, "birefringence_at_long_wavelengths": 0.052, "birefringence_at_589_nm": 0.085, "abbe_number": null, "onset_of_direct_absorption_at_1_per_μm_eV": 1.78, "onset_above_band_gap_eV": 0.04, "onset_of_direct_absorption_at_10_per_μm_eV": 1.94, "direct_absorption_at_589_nm_per_μm": 1.5, "efficiency_of_an_ideal_solar_cell_0.5_μm_thick_by_direct_absorption_percent": 16.2}, "ground_state": {"method": "r²SCAN+rVV10", "program": "dft", "energy_above_hull_meV_per_atom": 0, "magnetic_order": "none"}, "notes_on_the_results": {"notes": ["Every transition is moved up by 0.48 eV, which makes the least direct gap 1.78 eV, as in HSE06. The band gap in HSE06 is 1.74 eV, and without phonons nothing is absorbed between the two.", "The transition across r²SCAN+rVV10's least direct gap, at a point near k = (0.02, 0, 0.5), is weak: its Kane energy 2|p|²/m is 0.10 eV, as a mean over polarisations (0.16 across c and 0.00 along c). That is summed over the 2 transitions within about 0.03 eV of the lowest. The first transition at that point whose mean Kane energy is 1 eV or more lies 1.05 eV higher.", "Some polarisation reaches 1 per μm at 1.78 eV, and at 1.87 eV all of them do, a spread of 0.09 eV. By axis, it is first reached at 1.78 eV across c and 1.87 eV along c.", "Up to 9 eV, the mean ε₂, smoothed, has 7 peaks, of which the lowest in energy and the most prominent are 2.0 at 2.0 eV, 12 at 3.0 eV, 4.5 at 6.3 eV and 5.2 at 8.5 eV.", "Light of 589 nm lies above the direct gap, so the index there is the real part of a complex one, which we haven't tested and which can change fast with the wavelength. The mean index rises by 0.2333 from 656 to 486 nm, for an Abbe number of 5.6, which doesn't count, since the crystal absorbs at or near those wavelengths.", "Sunlight (AM1.5G) offers 21.3 mA/cm² above the band gap of 1.74 eV, of which a film 500 nm thick on a mirror, with no reflection at its front, absorbs 12.3. With only the radiative loss of a perfect absorber with that gap, a film's efficiency would be 16.2%."]}, "run_times": {"this_property": ["HSE06 single point with band energies (26 atoms, 3×3×3 k-mesh, bands at 6 k-points): 62 s on 16 vCPUs (AMD EPYC).", "r²SCAN+rVV10 single point with independent-particle optics (26 atoms, 3×3×3 k-mesh, 157 empty bands): 9.8 min on 4 vCPUs (AMD EPYC).", "r²SCAN+rVV10 single point with independent-particle optics (26 atoms, 3×3×3 k-mesh, 1 k-point for the optics, 79 empty bands): 20 s on 16 vCPUs (AMD EPYC).", "Together these used 61 vCPU-minutes."]}}